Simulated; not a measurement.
{"formula": "Mg2Ag3Ga2", "space_group": "C2/m", "property": "plasma frequency and Fermi velocity", "method": {"name": "r²SCAN", "program": "The DFT code and BoltzTraP2 26.3.1", "known_error": "In our tests on 28 metals, its plasma frequencies missed the measured ones by 13% in the median and were mostly too high, most of all in the magnets Fe and FeSn, at 1.7 and 2.6 times the measured."}, "notes": ["BoltzTraP2 interpolated the bands from 466 irreducible k-points. The sums over the Fermi surface are at 300 K, without spin–orbit coupling. The plasma frequency is Drude's, unscreened. All electrons are taken to have one mean free path λ, which isn't calculated. Correlations that make electrons heavier are left out."], "values": {"plasma_frequency_eV": 5.49, "rms_fermi_velocity_1e5_m_per_s": 9.47, "resistivity_times_mean_free_path_1e-16_ohm_m2": 16.7, "lowest_plasma_frequency_eV": 3.94, "highest_plasma_frequency_eV": 6.65, "resistivity_times_mean_free_path_along_best_axis_1e-16_ohm_m2": 11.7, "resistivity_times_mean_free_path_along_worst_axis_1e-16_ohm_m2": 28.3}, "structure": {"cell": {"a": 9.823, "b": 4.447, "c": 6.294, "beta": 108.5}, "sites": [["Mg", "4i", 0.382, 0, 0.6237], ["Ag", "2a", 0, 0, 0], ["Ag", "4i", 0.3371, 0, 0.0833], ["Ga", "4i", 0.1114, 0, 0.67]], "relaxed_in": "r²SCAN", "starting_structure": "a calculated one from the Alexandria database"}, "ground_state": {"method": "r²SCAN", "program": "dft", "energy_above_hull_meV_per_atom": 37, "magnetic_order": "none"}, "notes_on_the_results": {"notes": ["The plasma frequency is 6.65 eV along b, 5.54 normal to the ab plane and 3.94 along a, with a root mean square of 5.49. On their own k-mesh, these sums have 0.24 states per eV and atom at the Fermi level.", "The resistivity times λ is 11.7 × 10⁻¹⁶ Ω m² along b, 16.8 at 6° from the normal to the ab plane and 28.3 at 6° from a, with a harmonic mean of 16.7."]}, "run_times": {"this_property": ["r²SCAN single point with band energies, 3 runs (7 atoms, 405 k-points): from 10 s (bands at 164 k-points) to 31 s (bands at 320 k-points) on 16 vCPUs, summing to 51 s.", "BoltzTraP2, band interpolation and Boltzmann transport, 2 runs (7 atoms, 5 bands): 9 s (164 irreducible k-points) and 10 s (466 irreducible k-points) on 4 vCPUs (Intel Xeon).", "Together these used 15 vCPU-minutes."]}}